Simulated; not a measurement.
{"formula": "NaBF4", "space_group": "Cmcm", "property": "relaxed structure and ground state", "method": {"name": "B3LYP", "program": "dft", "in_general": "The crystal is relaxed with density functional theory in a plane-wave PAW code, using B3LYP, a hybrid functional that was fitted to molecules, with a fifth of exact exchange, with spin. DFT starts from a learned potential's guess (PET-MAD or PET-OMat) where that lies near the starting structure, and from the starting structure too where the guess goes far. A few collinear magnetic orders are tried wherever a moment survives, and the relaxation keeps the starting symmetry unless such an order lowers it. All this is at 0 K, for perfectly ordered crystals, without zero-point energy, spin–orbit coupling, a Hubbard U or long-range dispersion forces. Here r²SCAN relaxes each crystal first and searches its magnetic orders. B3LYP then relaxes it again on a coarser k-mesh, and its energy is corrected to the usual mesh by the change that r²SCAN shows between the two. In HSE06, where we tested it, that leaves an error of about 2 meV per atom in an insulator, and up to 20 in a metal. Where both functionals give a crystal no moments and a gap of over 0.15 eV, and r²SCAN shows that the coarser mesh displaces its structure, that is corrected in the same way."}, "values": {"volume_Å3_per_atom": 12.4, "density_g_per_cm3": 2.45, "formation_energy_eV_per_atom": -3.188, "band_gap_eV": 10.34, "least_direct_gap_eV": 10.55, "magnetic_order": "none"}, "structure": {"cell": {"a": 6.886, "b": 6.311, "c": 6.847}, "sites": [["Na", "4c", 0, 0.1511, 0.25], ["B", "4c", 0, 0.6601, 0.25], ["F", "8f", 0, 0.2088, 0.5841], ["F", "8g", 0.1655, 0.5313, 0.25]], "relaxed_in": "B3LYP", "starting_structure": "a measured one from the Crystallography Open Database", "before_relaxation": {"space_group": "Cmcm", "cell": {"a": 6.837, "b": 6.262, "c": 6.792}, "sites": [["Na", "4c", 0, 0.1552, 0.25], ["B", "4c", 0, 0.6608, 0.25], ["F", "8f", 0, 0.208, 0.5846], ["F", "8g", 0.1644, 0.5312, 0.25]]}}, "measured": ["Measured at an unlisted temperature: a = 6.837 Å, b = 6.262 Å and c = 6.792 Å (Brunton, Acta Crystallographica B, 1968; COD 9007507). The relaxed volume is 2.3% larger. In the measured cell, the relaxed fractional coordinates put every atom within 0.03 Å of its measured place."], "notes_on_the_results": {"notes": ["Relaxed NaBF₄: space group Cmcm, 12 atoms in the primitive cell, 12.40 Å³ per atom, 2.45 g/cm³", "Neighbours: Na has 8 F at 2.32 to 2.66 Å. B has 4 F (2 at 1.40 and 2 at 1.41 Å). F1 has 1 B at 1.41 Å and 2 Na at 2.32 and 2.54 Å. F2 has 1 B at 1.40 Å and 2 Na at 2.42 and 2.66 Å. The shortest Na–Na distance is 3.92 Å.", "Formation energy: −3.188 eV per atom, from bcc Na (space group Im-3m), α-rhombohedral B (space group R-3m) and F₂ molecules.", "Magnetism: no moments.", "r²SCAN had relaxed the crystal to 11.62 Å³ per atom.", "Band gap (B3LYP): 10.34 eV, indirect, from the zone-boundary point k = (1, 0, 0) to Γ. The least direct gap is 10.55 eV, at Γ. On this structure r²SCAN's gap is 8.82 eV, and its least direct gap is 9.03 eV. Here k is in the reciprocal axes of the conventional cell."]}, "run_times": {"this_calculation": ["r²SCAN single point, 4 runs (12 atoms): from 5 s (32 k-points) to 12 s (256 k-points) on 4 vCPUs, summing to 33 s.", "r²SCAN relaxation (12 atoms, 72 k-points, 6 steps): 10 s on 4 vCPUs (AMD EPYC).", "B3LYP relaxation (12 atoms, 32 k-points, 9 steps): 28 s on 16 vCPUs (AMD EPYC).", "r²SCAN single point with band energies, 2 runs (12 atoms, 72 k-points): 7 s (bands at 16 k-points) and 12 s (bands at 100 k-points) on 4 vCPUs (Intel Xeon).", "B3LYP single point with band energies (12 atoms, 32 k-points, bands at 1 k-point): 12 s on 16 vCPUs (AMD EPYC).", "Together these used 15 vCPU-minutes."]}}